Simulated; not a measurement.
{"formula": "NaAgBi2S4", "space_group": "I-4m2", "property": "relaxed structure and formation energy", "method": {"name": "r²SCAN", "program": "dft", "known_error": "On compounds other than oxides and halides in our tests, it missed measured formation enthalpies by 0.06 eV per atom and volumes by 1.6% on average. Its competing phases and elements may have used any of our builds. Put on one zero, their energies agreed within 0.13 meV per atom in nine of ten, but about one magnetic run in fifty ended in another state."}, "notes": ["A learned potential took the relaxation's first steps, and DFT finished it. No distortion of lower symmetry was looked for, except any that an order of spins or orbitals brings, so the crystal may be unstable against one.", "The hull is built from a list of measured and predicted phases of these elements, in the same method. Most of those were relaxed by a learned potential and then loosely by DFT, which in a few left the potential's cell as it was.", "In our tests the cohesive energies of 22 transition metals missed by 0.4 eV per atom on average, and a compound carries its elements' errors in proportion.", "Without spin–orbit coupling, which lowers free atoms of Tl, Pb, Bi and Po, the cohesive energy is too high.", "A label such as Bi1 counts that element's sites, in the structure's order.", "The formation energy is relative to bcc Na, fcc Ag, rhombohedral Bi and orthorhombic S₈.", "Our list of phases has no other structure of this formula, so none was compared.", "r²SCAN puts Cu's and Ag's filled d levels too high, so such a compound's gap is typically 0.6 to 1.1 eV too narrow, and can close.", "With spin–orbit coupling a gap in r²SCAN is usually too narrow, so it needn't be nearer the real one than the gap without."], "caution": "Some of these results are doubtful; see the notes after them.", "structure": {"cell": {"a": 5.618, "c": 11.609}, "sites": [["Na", "2a", 0, 0, 0], ["Ag", "2c", 0, 0.5, 0.25], ["Bi", "2b", 0, 0, 0.5], ["Bi", "2d", 0, 0.5, 0.75], ["S", "4e", 0, 0, 0.2578], ["S", "4f", 0, 0.5, 0.5066]], "relaxed_in": "r²SCAN", "before_relaxation": {"source": "a calculated one from the Alexandria database", "space_group": "I-4m2", "cell": {"a": 5.639, "c": 11.749}, "sites": [["Na", "2a", 0, 0, 0], ["Ag", "2c", 0, 0.5, 0.25], ["Bi", "2b", 0, 0, 0.5], ["Bi", "2d", 0, 0.5, 0.75], ["S", "4e", 0, 0, 0.2588], ["S", "4f", 0, 0.5, 0.5076]]}}, "values": {"formation_energy_eV_per_atom": -0.566, "energy_above_hull_meV_per_atom": 34, "cohesive_energy_eV_per_atom": 3.11, "band_gap_eV": 0.49, "gap_is_direct": false, "least_direct_gap_eV": 0.52, "density_g_per_cm3": 6.14, "volume_Å3_per_atom": 22.9, "magnetic_order": "none", "formation_energy_with_spin_orbit_eV_per_atom": -0.486, "band_gap_with_spin_orbit_eV": 0.0, "states_at_fermi_level_with_spin_orbit_per_eV_per_atom": null, "dimensions_of_bonding": 3, "is_polar": false, "nearest_neighbours_Å": {"Ag–S": 2.81, "Bi–S": 2.81, "Na–S": 2.81}, "neighbours": {"Na": "6 S (4 at 2.81 and 2 at 2.99 Å) [NaS₆ octahedron]", "Ag": "6 S (4 at 2.81 and 2 at 2.98 Å) [AgS₆ octahedron]", "Bi1": "6 S at 2.81 Å [BiS₆ octahedron]", "Bi2": "6 S (4 at 2.81 and 2 at 2.83 Å) [BiS₆ octahedron]", "S1": "2 Ag at 2.81 Å, 3 Bi at 2.81 Å and 1 Na at 2.99 Å", "S2": "2 Na at 2.81 Å, 3 Bi (2 at 2.81 and 1 at 2.83 Å) and 1 Ag at 2.98 Å"}, "shortest_distances_of_other_pairs_Å": {"Na–Bi": 3.97, "Ag–Bi": 3.97}, "lowest_mixture_of_other_formulas": [{"formula": "AgBiS2", "space_group": "P3_121", "share_of_atoms": 0.5, "formation_energy_eV_per_atom": -0.32, "structure_is_from": "our own calculations"}, {"formula": "NaBiS2", "space_group": "R-3m", "share_of_atoms": 0.5, "formation_energy_eV_per_atom": -0.878, "structure_is_from": "the Materials Project"}], "energy_above_that_mixture_meV_per_atom": 34}, "notes_on_the_results": {"notes": ["The values with spin–orbit coupling rest on a further run, with no atom moved. All the others leave it out. In our tests on four compounds of Pb, formation energies lay 0.12 eV per atom below measured enthalpies on average without the coupling, and 0.03 below with it. Its states at the Fermi level have no value with spin–orbit coupling, since the mesh of k-points doesn't resolve so few.", "With a gap as narrow as this crystal's, r²SCAN can put the wrong valley lowest, as it does in Ge.", "Through its 6 S, Na shares edges with 4 Ag and 8 Bi, and corners with 4 Na (Na–S–Na 177°) and 2 Bi. Through its 6 S, Ag shares edges with 4 Na and 8 Bi, and corners with 4 Ag (Ag–S–Ag 176°) and 2 Bi. Through its 6 S, Bi1 shares edges with 4 Na, 4 Ag and 4 Bi, and corners with 2 Na and 4 Bi (Bi–S–Bi 177°). Through its 6 S, Bi2 shares edges with 4 Na, 4 Ag and 4 Bi, and corners with 2 Ag and 4 Bi (Bi–S–Bi 176°).", "No moments survive from a start with parallel spins.", "The band gap is indirect, from the zone-boundary point k = (0.5, 0.5, 0.5) to a point near k = (0.54, 0.46, 0). At their nearest, the two edges' k-points lie 0.28 Å⁻¹ apart. The least direct gap lies at a point near k = (0.54, 0.46, 0). Here k is in the reciprocal axes of the conventional cell.", "With spin–orbit coupling it has no gap, as the valence and conduction bands overlap by at least 0.08 eV."]}, "run_times": {"relaxation_and_ground_state": ["The learned potential PET-MAD, first guess at the structure, which DFT may not use (8 atoms): 16 s on 4 vCPUs (AMD EPYC).", "r²SCAN single point, 4 runs (8 atoms): from 9 s (75 k-points, spin-polarised) to 16 s (256 k-points) on 4 vCPUs (Intel Xeon), summing to 51 s.", "r²SCAN relaxation, 2 runs (8 atoms): 15 s (5×5×5 k-mesh, 5 steps) and 16 s (200 k-points, 4 steps) on 4 vCPUs (Intel Xeon).", "r²SCAN single point with band energies, 4 runs (8 atoms, 147 k-points): from 11 s (bands at 17 k-points) to 20 s (bands at 26 k-points) on 4 vCPUs (Intel Xeon), summing to 69 s.", "r²SCAN+SOC single point with band energies (8 atoms, 75 k-points, bands at 11 k-points): 32 s on 4 vCPUs (Intel Xeon).", "r²SCAN+SOC single point with density of states (8 atoms, 5×5×5 k-mesh, 10×10×10 k-mesh for the density of states): 26 s on 16 vCPUs (Intel Xeon).", "Together these used 20 vCPU-minutes."]}}